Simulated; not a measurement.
{"formula": "Sr2GeSe4", "space_group": "Ama2", "property": "point defect", "of": {"defect": "Se on Ge's site"}, "method": {"name": "DD-RSH-CAM supercell at one k-point, with the atoms held where r²SCAN+rVV10 left them after a search in PBEsol, and corrected for its size", "program": "VASP 6.6.1, with our DFT code for the band gap and the permittivities, and pydefect 0.10.1 for the correction", "known_error": "This sort of defect wasn't checked systematically, but donors' levels deeper than 0.1 eV were 0.4 eV from measured ones on average, and anion vacancies' 0.2 eV."}, "notes": ["Charges from +2 to −2 were calculated, in a supercell of 56 atoms whose images lie 12.7 Å apart. There, at one mean-value k-point, away from Γ, VASP relaxed 20 defect structures with PBEsol, and then, with r²SCAN+rVV10, the best at each charge that the defect held. A relaxation stops, often at its first step in the second functional, once it is predicted to gain under 4 meV more in the first or 8 meV in the second, and that gain is counted. One that runs out of steps may have up to 50 meV left. The size correction (after Kumagai and Oba) uses a static permittivity of 10.8 to 11.2 by axis.", "Only the nearest neighbours are listed, so longer bonds may be left out.", "The remaining notes are on the crystal's structure and ground state.", "The gap in r²SCAN+rVV10 is typically 20 to 30% too narrow, by our tests."], "caution": "Some of these results are doubtful; see the notes after them.", "structure": {"cell": {"a": 10.277, "b": 10.537, "c": 7.426}, "sites": [["Sr", "4a", 0, 0, 0], ["Sr", "4b", 0.25, 0.1921, 0.4456], ["Ge", "4b", 0.25, 0.2749, 0.9635], ["Se", "4b", 0.25, 0.0763, 0.8119], ["Se", "4b", 0.25, 0.4312, 0.7342], ["Se", "8c", 0.0605, 0.2828, 0.1435]], "relaxed_in": "r²SCAN+rVV10", "starting_structure": "a measured one from the Crystallography Open Database"}, "values": {"host_band_gap_eV": 3.29, "stable_charges": [2, 0, -1, -2], "further_charges_may_be_stable": true, "transition_levels": [{"charges": "+2/0", "above_valence_band_eV": 1.39, "below_conduction_band_eV": 1.9}, {"charges": "0/-1", "above_valence_band_eV": 2.12, "below_conduction_band_eV": 1.16}, {"charges": "-1/-2", "above_valence_band_eV": 2.12, "below_conduction_band_eV": 1.16}]}, "ground_state": {"method": "r²SCAN+rVV10", "program": "our DFT code", "energy_above_hull_meV_per_atom": 0, "magnetic_order": "none"}, "notes_on_the_results": {"notes": ["VASP then ran DD-RSH-CAM on five of the defect's structures and on the perfect cell, with the atoms held. Those are the states that were stable in r²SCAN or might become so, and the hybrid hasn't tested any other charge. The valence-band top is the perfect cell's highest level, moved by r²SCAN's step from its k-point to the true top, and the gap of 3.3 eV is DD-RSH-CAM's by our DFT code. DD-RSH-CAM's share of exact exchange falls from 100% at short range to 18% at long range, which is the inverse of the crystal's electronic permittivity, and is half way between at 0.4 Å.", "As the Fermi level rises through the gap, the defect's charge goes from +2 to 0, then −1, then −2. (+2/0) lies 1.39 eV above the valence-band top and 1.90 eV below the conduction-band bottom. It takes more than one electron at once, but there the charge +1 lies 0.00 eV higher, so near that a negative U isn't shown. (0/−1) lies 2.12 eV above the valence-band top and 1.16 eV below the conduction-band bottom. (−1/−2) lies 2.12 eV above the valence-band top and 1.16 eV below the conduction-band bottom.", "Counting from the valence-band top, the study from r²SCAN+rVV10's energies, in HSE06's gap of 2.7 eV, has (+2/+1) at 0.83 eV; (+1/0) at 0.91 eV; (0/−1) at 1.82 eV; (−1/−2) at 1.87 eV. That puts (+2/+1) 1.87 eV, (+1/0) 1.80 eV, (0/−1) 0.88 eV and (−1/−2) 0.83 eV below HSE06's conduction-band bottom.", "At a charge of +2, it has 3 Se at 2.40 Å, where Ge had 4 Se at 2.37 Å (of which 1 Se is now 2.93 Å away), and one Se atom has moved 0.8 Å away from the defect's site, and two Se have formed a bond of 2.47 Å. At a charge of 0, it has 4 Se at 2.49 to 2.57 Å, where Ge had 4 Se at 2.37 Å. At a charge of −1, with one unpaired electron and 70% of the atoms' spin on two Se, it has 3 Se at 2.49 to 2.57 Å, where Ge had 4 Se at 2.37 Å (of which 1 Se is now 3.23 Å away), and lies 0.4 Å off the site. At a charge of −2, it has 3 Se at 2.56 Å, where Ge had 4 Se at 2.37 Å (of which 1 Se is now 3.68 Å away), and lies 0.7 Å off the site.", "At a charge of +2, DD-RSH-CAM leaves a force of 0.9 eV/Å, net of any in the perfect cell, on an atom, so that state might gain up to some tenths of an eV by relaxing.", "The charge −1 is stable by only 0.01 eV, which is within this method's error, so it may not be stable at all."]}, "run_times": {"this_property": ["Our DFT code, r²SCAN DFPT permittivity and Born charges with their ground state (14 atoms, 48 k-points, further k-points of its own for the field's response): 40 s on 16 vCPUs (AMD EPYC).", "Our DFT code, RPA@r²SCAN dielectric matrix at one q-point with its ground state (14 atoms, 3 k-points, 1,677 empty bands, 150 eV screening cutoff): 95 s on 16 vCPUs (AMD EPYC).", "Our DFT code, DD-RSH-CAM single point (14 atoms, 32 k-points): 2.6 min on 16 vCPUs (AMD EPYC).", "Our DFT code, DD-RSH-CAM's screened stand-in single point with band energies (14 atoms, 32 k-points, bands at 1 k-point): 2.8 min on 16 vCPUs (AMD EPYC).", "Our DFT code, r²SCAN single point, 2 runs (14 atoms): 21 s (32 k-points) and 46 s (96 k-points) on 4 vCPUs (Intel Xeon Platinum 8488C).", "Our DFT code, r²SCAN single point with band energies (14 atoms, 32 k-points, bands at 54 k-points): 19 s on 16 vCPUs (AMD EPYC).", "Our DFT code, r²SCAN single point with band energies, 2 runs (14 atoms): 19 s (32 k-points, bands at 8 k-points) and 31 s (63 k-points, bands at 4 k-points) on 4 vCPUs (AMD EPYC).", "Our DFT code, HSE06 single point with band energies (14 atoms, 32 k-points, bands at 1 k-point): 2.8 min on 16 vCPUs (AMD EPYC).", "Our DFT code, r²SCAN DFPT Γ-point phonons, permittivity and Born charges with their ground state (14 atoms, 48 k-points, further k-points of its own for the field's response): 1.7 min on 16 vCPUs (AMD EPYC).", "pydefect, finite-size charge corrections, 22 runs: 1 to 2 s each on 4 vCPUs, summing to 43 s.", "Its runs, timed or not, include those on the perfect crystal, and the semilocal search for the defect's structures."]}}